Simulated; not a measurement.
{"formula": "ZnS2", "space_group": "Pa-3", "property": "lattice thermal conductivity", "of": {"temperature_K": 300}, "method": {"name": "the phonons' Boltzmann equation with three-phonon, four-phonon and isotope scattering, and wave-like tunnelling between branches, on forces from r²SCAN", "program": "The DFT code, phono3py 4.13 and FourPhonon 1.3, with our own scripts for the force constants", "known_error": "In our test of r²SCAN near 300 K on 7 crystals with such strongly damped phonons, it was typically a factor of 1.4 from the measured value, and mostly too low."}, "notes": ["The conductivity is a mean over directions, for the perfect lattice as it is at 0 K, whether or not that survives to this temperature.", "The force constants were fitted to the forces in 62 randomly displaced supercells, with Born charges found by perturbation theory with r²SCAN.", "The strongest bonds set the cubic forces' share, which says little of a loosely held atom.", "The carriers' medians are weighted by the heat that each mode carries, and that of the free path needn't be the product of the other two. These medians follow whichever modes still carry the heat, so more scattering can raise them.", "Branches are counted from the lowest at each wavevector.", "The phonons' mesh has 729 wavevectors, and a listed mode's share of the heat is that of all its equivalent wavevectors together. The modes nearest Γ also stand for the longer waves that the mesh misses, so their shares, and those of the lowest frequencies, depend on the mesh.", "Tunnelling between branches is in the conductivity, and is left out of the shares of the heat and of the medians.", "The grains' walls are taken to scatter every phonon.", "Wavevectors q are in the reciprocal axes of the conventional cell.", "The remaining notes are on the crystal's structure and ground state.", "The gap in r²SCAN is typically 20 to 30% too narrow, by our tests."], "caution": "Some of these results are doubtful; see the notes after them.", "values": {"conductivity_W_per_m_K": 2.8, "isotopically_pure_conductivity_W_per_m_K": 2.8, "conductivity_in_100_nm_grains_W_per_m_K": 1.8, "frequency_below_which_heat_is_carried_in_100_nm_grains_cm-1": {"50%": 63, "90%": 186}, "percent_of_heat_by_the_lowest_three_branches_in_100_nm_grains": 57, "lattice_thermal_diffusivity_mm2_per_s": 1.3, "isochoric_heat_capacity_MJ_per_m3_K": 2.13, "heat_carriers": {"median_free_path_nm": 60, "median_speed_km_per_s": 3.3, "median_lifetime_ps": 12, "percent_of_heat_capacity_that_carries_half_the_heat": 0.28}, "frequency_below_which_heat_is_carried_cm-1": {"50%": 46, "90%": 148}, "percent_of_heat_by_frequency_cm-1": {"0 to 40": 42, "40 to 60": 23, "60 to 80": 9, "80 to 100": 3, "100 to 120": 4, "120 to 140": 7, "140 to 160": 3, "160 to 180": 2, "180 to 200": 3, "over 200": 4}, "percent_of_heat_by_branch": {"1": 22, "2": 36, "3": 16, "4": 0, "5": 1, "6": 1, "7 to 36": 24}, "modes_that_carry_the_most_heat": [{"branch": 1, "at": "q = (1/9, 0, 0)", "equivalent_wavevectors": 6, "frequency_cm-1": 22, "speed_km_per_s": 3.4, "lifetime_ps": 95, "percent_of_heat": 12.8}, {"branch": 2, "at": "q = (1/9, 0, 0)", "equivalent_wavevectors": 6, "frequency_cm-1": 22, "speed_km_per_s": 3.4, "lifetime_ps": 85, "percent_of_heat": 11.6}, {"branch": 2, "at": "q = (1/9, 1/9, 0)", "equivalent_wavevectors": 12, "frequency_cm-1": 31, "speed_km_per_s": 3.3, "lifetime_ps": 47, "percent_of_heat": 10.3}, {"branch": 3, "at": "q = (1/9, 1/9, 0)", "equivalent_wavevectors": 12, "frequency_cm-1": 51, "speed_km_per_s": 5.5, "lifetime_ps": 13, "percent_of_heat": 7.5}, {"branch": 3, "at": "q = (1/9, 0, 0)", "equivalent_wavevectors": 6, "frequency_cm-1": 33, "speed_km_per_s": 5.3, "lifetime_ps": 12, "percent_of_heat": 3.9}, {"branch": 3, "at": "q = (1/9, 1/9, 1/9)", "equivalent_wavevectors": 8, "frequency_cm-1": 63, "speed_km_per_s": 5.4, "lifetime_ps": 11, "percent_of_heat": 3.7}, {"branch": 2, "at": "q = (2/9, 1/9, 0)", "equivalent_wavevectors": 12, "frequency_cm-1": 46, "speed_km_per_s": 2.8, "lifetime_ps": 21, "percent_of_heat": 2.7}, {"branch": 2, "at": "q = (2/9, 0, 1/9)", "equivalent_wavevectors": 12, "frequency_cm-1": 47, "speed_km_per_s": 2.9, "lifetime_ps": 20, "percent_of_heat": 2.6}], "heat_capacity_weighted_anharmonic_linewidth_percent_of_frequency": 5.6, "cubic_forces_at_classical_thermal_displacements_percent_of_harmonic": 18, "four_phonon_percent_of_heat_carrying_phonons_scattering": 12, "tunnelling_percent_of_conductivity": 9}, "structure": {"cell": {"a": 5.949}, "sites": [["Zn", "4a", 0, 0, 0], ["S", "8c", 0.3994, 0.3994, 0.3994]], "relaxed_in": "r²SCAN", "starting_structure": "a calculated one from the Materials Project"}, "ground_state": {"method": "r²SCAN", "program": "dft", "energy_above_hull_meV_per_atom": 145, "magnetic_order": "none"}, "notes_on_the_results": {"notes": ["The conductivity would be 12% higher without four-phonon scattering, and 2% higher in the relaxation-time approximation.", "Our own correction for the longest sound waves, which phono3py's mesh samples poorly, gives 18% of the conductivity.", "Tunnelling isn't calculated again for the mean values without four-phonon scattering, with one isotope of each element and in grains, but is held at 0.26 W/(m K).", "By the fitted force constants, the lowest optical mode at Γ is 78 cm⁻¹, with 93% of its kinetic energy on Zn; and the lowest mode of the waves that double the cell, at X, is 71 cm⁻¹, moving the atoms mostly across the wavevector, with 81% of its kinetic energy on Zn and 19% on S.", "At 300 K its phonons are strongly damped. Heat then also shifts their frequencies, which is left out, and can change the value by a third or more.", "A separate calculation of its harmonic spectrum, by frozen waves, found no imaginary mode at its own wavevectors."]}, "run_times": {"this_property": ["Drawing of randomly displaced supercells: 1 s on 4 vCPUs (AMD EPYC).", "r²SCAN single point, 46 runs: from 7 s (48 atoms, 2×2×2 k-mesh) to 35 s (60 atoms, 18 k-points) on 16 vCPUs (AMD EPYC), summing to 8.8 min.", "r²SCAN single point, 20 runs: from 10 s (36 atoms, 2×2×2 k-mesh) to 20 s (60 atoms, 4 k-points) on 4 vCPUs (AMD EPYC), summing to 5.0 min.", "r²SCAN DFPT permittivity and Born charges with their ground state (12 atoms, 5×5×5 k-mesh, further k-points of its own for the field's response): 14 s on 16 vCPUs (AMD EPYC).", "phono3py and FourPhonon, phonon Boltzmann transport with three-phonon scattering and randomly sampled four-phonon processes, after a fit of force constants to given forces (12 atoms, 729 three-phonon q-points): 80 s on 16 vCPUs (Intel Xeon).", "Together these used 3.1 vCPU-hours."]}}